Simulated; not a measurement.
{"formula": "Sc2Pd4GaSn", "space_group": "R-3m", "property": "plasma frequency and Fermi velocity", "method": {"name": "r²SCAN", "program": "The DFT code and BoltzTraP2 26.3.1", "known_error": "In our tests on 28 metals, its plasma frequencies missed the measured ones by 13% in the median and were mostly too high, most of all in the magnets Fe and FeSn, at 1.7 and 2.6 times the measured."}, "notes": ["BoltzTraP2 interpolated the bands from 1248 irreducible k-points. The sums over the Fermi surface are at 300 K, without spin–orbit coupling. The plasma frequency is Drude's, unscreened. All electrons are taken to have one mean free path λ, which isn't calculated. Correlations that make electrons heavier are left out."], "values": {"plasma_frequency_eV": 4.5, "rms_fermi_velocity_1e5_m_per_s": 5.24, "resistivity_times_mean_free_path_1e-16_ohm_m2": 13.4, "lowest_plasma_frequency_eV": 4.31, "highest_plasma_frequency_eV": 4.6, "resistivity_times_mean_free_path_along_best_axis_1e-16_ohm_m2": 13.0, "resistivity_times_mean_free_path_along_worst_axis_1e-16_ohm_m2": 14.5}, "structure": {"cell": {"a": 4.553, "c": 22.33}, "sites": [["Sc", "6c", 0, 0, 0.2514], ["Pd", "6c", 0, 0, 0.1193], ["Pd", "6c", 0, 0, 0.3722], ["Ga", "3a", 0, 0, 0], ["Sn", "3b", 0, 0, 0.5]], "relaxed_in": "r²SCAN", "starting_structure": "a calculated one from the Alexandria database"}, "ground_state": {"method": "r²SCAN", "program": "dft", "energy_above_hull_meV_per_atom": 2, "magnetic_order": "none"}, "notes_on_the_results": {"notes": ["The plasma frequency is 4.60 eV in the ab plane and 4.31 along c, with a root mean square of 4.50. On their own k-mesh, these sums have 0.47 states per eV and atom at the Fermi level.", "The resistivity times λ is 13.0 × 10⁻¹⁶ Ω m² in the ab plane and 14.5 along c, with a harmonic mean of 13.4."]}, "run_times": {"this_property": ["r²SCAN single point with band energies (8 atoms, 392 k-points, bands at 58 k-points): 13 s on 4 vCPUs (AMD EPYC).", "r²SCAN single point with band energies, 6 runs (8 atoms, 392 k-points): from 9 s (bands at 169 k-points) to 24 s (bands at 1,248 k-points) on 16 vCPUs (AMD EPYC), summing to 86 s.", "BoltzTraP2, band interpolation and Boltzmann transport, 4 runs (8 atoms, 6 bands): from 6 s (58 irreducible k-points) to 11 s (1,248 irreducible k-points) on 4 vCPUs (AMD EPYC), summing to 29 s.", "Together these used 26 vCPU-minutes."]}}